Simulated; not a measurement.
{"formula": "C14H10AgN5O3S2", "space_group": "P2/c", "property": "surface energy and band edges", "of": {"face": "(0 0 1)", "terminations": ["O, with AgNO at 0.96 Å beneath it as cut", "H, with N at 0.17 Å beneath it as cut"]}, "method": {"name": "r²SCAN+rVV10 on a slab, with HSE06 for the band edges that are marked so", "program": "dft", "known_error": "In our tests on ten faces, ionisation energies were on average 0.4 eV off in HSE06 and 0.8 in r²SCAN, and up to 1.1 and 1.7 too low (MgO), and seven faces' affinities 0.3 and 0.4 eV off on average, and up to 0.9 and 1.2; the surface energy is untested."}, "notes": ["The band edges are the crystal's own, and leave out the face's states in the gap, which either side may hold.", "Layers, chains or molecules can stay where the learned potential left them, with forces under the limit, so the outer atoms' moves are unsure.", "The cut breaks 3.5 Ag–N (2.18 Å) bonds per nm², for the two new faces together.", "The slab's two sides differ, so its energy and stress are their means, and any pair of numbers is in the order of the terminations.", "The slab is bare and stoichiometric. A learned potential (PET-OMat) chose its cut and starting positions, from which r²SCAN+rVV10 relaxed it, with its middle held. A reconstruction may have been missed.", "The remaining notes are on the crystal's structure and ground state.", "r²SCAN+rVV10 puts Cu's and Ag's filled d levels too high, so such a compound's gap is typically 0.6 to 1.1 eV too narrow, and can close."], "caution": "Some of these results are doubtful; see the notes after them.", "values": {"mean_surface_energy_J_per_m2": 0.42, "ionisation_energy_eV": [7.13, 5.87], "electron_affinity_eV": [4.89, 3.64], "ionisation_energy_hse06_eV": [7.42, 6.19], "electron_affinity_hse06_eV": [4.56, 3.33], "filled_surface_states_above_valence_top_eV": 0.34, "mean_tensile_surface_stress_averaged_over_directions_N_per_m": 0.1, "outer_atoms_move_out_from_slab_middle_A": [{"O": -0.12}, {"H": 0.09}]}, "structure": {"cell": {"a": 3.665, "b": 7.841, "c": 25.861, "beta": 94.69}, "sites": [["Ag", "2e", 0, 0.1222, 0.25], ["C", "4g", 0.0141, 0.4867, 0.0739], ["C", "4g", 0.0495, 0.4576, 0.5241], ["C", "4g", 0.1242, 0.3931, 0.6126], ["C", "4g", 0.2443, 0.2451, 0.5918], ["C", "4g", 0.3406, 0.0669, 0.1032], ["C", "4g", 0.4389, 0.1023, 0.8331], ["C", "4g", 0.4992, 0.1619, 0.3571], ["O", "2e", 0, 0.6731, 0.25], ["O", "4g", 0.1589, 0.4329, 0.2873], ["N", "2e", 0, 0.5133, 0.25], ["N", "4g", 0.3617, 0.0552, 0.3179], ["N", "4g", 0.3783, 0.1014, 0.6189], ["H", "4g", 0.0994, 0.3633, 0.4175], ["H", "4g", 0.106, 0.4137, 0.6537], ["H", "4g", 0.1974, 0.1, 0.0665], ["H", "4g", 0.365, 0.2169, 0.8114], ["H", "4g", 0.477, 0.2983, 0.3531], ["S", "4g", 0.23, 0.2527, 0.5248]], "relaxed_in": "r²SCAN+rVV10", "starting_structure": "a measured one from the Crystallography Open Database", "slab": {"atoms": 140, "thickness_A": 51.5, "surface_cell": {"a": 3.67, "b": 7.84, "gamma": 90.0}}}, "ground_state": {"method": "r²SCAN+rVV10", "program": "dft", "energy_above_hull_meV_per_atom": 380, "magnetic_order": "none"}, "notes_on_the_results": {"notes": ["Relaxing moves Ag atoms by up to 1.0 Å, so the values are of a face that has rearranged, and may no longer end as it was cut.", "The remaining notes are on the crystal's structure and ground state.", "Its volume ends 6% smaller than in the measured structure from which it began. The calculation leaves out thermal and zero-point expansion."]}, "run_times": {"this_property": ["The learned potential PET-OMat, first guess at the structure, which DFT may not use (70 atoms): 21 s on 4 vCPUs (Intel Xeon).", "The learned potential PET-OMat, screening and relaxations of candidate slabs, 4 runs: from 12 s (at most 128 atoms) to 20 min (at most 200 atoms, 3 faces) on 16 vCPUs (AMD EPYC), summing to 39 min.", "r²SCAN+rVV10 single point, 8 runs: from 15 s (70 atoms, 8 k-points, cell with vacuum) to 4.0 min (210 atoms, 30 k-points, cell with vacuum) on 16 vCPUs, summing to 11 min.", "r²SCAN+rVV10 relaxation in a fixed cell, 5 runs (cell with vacuum): from 1.7 min (70 atoms, 15 k-points, 14 steps) to 8.7 min (210 atoms, 20 k-points, 18 steps) on 16 vCPUs, summing to 19 min.", "r²SCAN+rVV10 single point with band energies, 3 runs: from 8 s (70 atoms, 21 k-points, bands at 1 k-point) to 2.1 min (140 atoms, 18 k-points, bands at 35 k-points, cell with vacuum) on 16 vCPUs, summing to 2.5 min.", "HSE06 single point with band energies (70 atoms, 21 k-points, bands at 3 k-points): 34 s on 32 vCPUs (AMD EPYC).", "HSE06 single point (70 atoms, 8 k-points, cell with vacuum): 65 s on 16 vCPUs (AMD EPYC).", "Together these used 20 vCPU-hours.", "These runs were for 2 cuts of its faces together."]}}